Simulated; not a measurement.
{"formula": "V5Cr4Al", "space_group": "P4/mmm", "property": "orbital make-up of the electronic states", "method": {"name": "r²SCAN, with Löwdin's projections of the states", "program": "our DFT code", "known_error": "In our tests on 61 crystals, our DFT code and VASP agreed within 0.05 eV on a centre and 1 point on a share nine times in ten, but another choice of orbitals often changes a share by 10 to 60% of itself, and typically moves a centre by 0.1 eV, or by 0.3 for an early metal's d and 0.7 for a metal's p."}, "notes": ["Our DFT code projects the states on free atoms' orbitals, made orthogonal by Löwdin's method, and our own script averages over energy, so counts and shares are approximate.", "A shell's centre is the mean energy of the middle 80% of its filled states, over all its element's atoms, and its marks are the means around their 10% and 90% points. Its count includes its share of the bonds, so a formally empty shell has one too.", "Energies are from the Fermi level, and states are counted down to −17 eV. A shell may have gaps between its marks, so its centre is a mean and needn't be a level. Weight in a distant band can pull a mark far out, and the centre too.", "Densities of states are of both spins, and are converged to about 5%, except beside narrow peaks and in dips. Those at the Fermi level are averaged over about 0.1 eV, so beside a steep edge they take in its tail.", "The rest of the states lies in shells that aren't named, such as most elements' outer s, or in no orbital, as between the atoms. Most metals' empty p shells aren't projected on, so their neighbours' counts and shares take in part of that weight.", "The remaining notes are on the crystal's structure and ground state.", "r²SCAN puts the magnetic metals Cr, Fe and Co too low in energy beside many of their compounds, so one that has been made can seem unstable, most of all where that element is among its competing phases.", "r²SCAN can give a metal moments that are too large, or that the real one lacks, and can choose the wrong order."], "structure": {"cell": {"a": 2.991, "c": 14.665}, "sites": [["V", "1a", 0, 0, 0], ["V", "2g", 0, 0, 0.197], ["V", "2g", 0, 0, 0.3881], ["Cr", "2h", 0.5, 0.5, 0.0995], ["Cr", "2h", 0.5, 0.5, 0.2997], ["Al", "1d", 0.5, 0.5, 0.5]], "relaxed_in": "r²SCAN", "starting_structure": "a calculated one from the Alexandria database"}, "values": {"filled_shells": {"V 3d": {"electrons_per_atom": 3.9, "centre_eV": -1.66, "lower_mark_eV": -3.3, "upper_mark_eV": -0.4}, "Cr 3d": {"electrons_per_atom": 5.2, "centre_eV": -1.67, "lower_mark_eV": -3.1, "upper_mark_eV": -0.5}, "Al 3p": {"electrons_per_atom": 2.5, "centre_eV": -3.16, "lower_mark_eV": -6.5, "upper_mark_eV": -0.8}}, "states_at_the_fermi_level_per_eV_per_atom": 0.84, "mean_states_per_eV_per_atom_in_ranges_from_the_fermi_level": {"−1.5 to 0 eV": 1.43, "−0.3 to 0 eV": 0.89, "0 to 0.3 eV": 0.72, "0 to 1.5 eV": 0.55}, "shares_at_the_fermi_level_percent": {"V 3d": 60, "Cr 3d": 25, "Al 3p": 2, "the rest": 13}, "states_at_the_fermi_level_per_eV_per_atom_of_its_element": {"V 3d": 1.0, "Cr 3d": 0.53, "Al 3p": 0.14}}, "ground_state": {"method": "r²SCAN", "program": "our DFT code", "energy_above_hull_meV_per_atom": 77, "magnetic_order": "antiferromagnetic"}, "notes_on_the_results": {"notes": ["Within 1.5 eV of the Fermi level the density of states, per eV and atom and averaged over about 0.1 eV, is highest (1.88) at −1.00 eV. It stays above half of that from −2.33 to −0.23 eV, which reaches beyond those 1.5 eV. Within 1.5 eV of the Fermi level it is lowest (0.39) at +1.25 eV."]}, "run_times": {"this_property": ["Our DFT code, r²SCAN single point with density of states (20 atoms, 432 k-points, 1,452-point k-mesh for the density of states, spin-polarised): 83 s on 16 vCPUs (AMD EPYC)."]}}